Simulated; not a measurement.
{"formula": "MgMnP2O7", "space_group": "P2_1/c", "property": "magnetic ground state among collinear orders", "method": {"name": "r²SCAN+U (U = 1.7 eV on Mn)", "program": "dft", "known_error": "On oxides and halides with a U in our tests, it told rightly whether a magnet has a net moment or is an antiferromagnet in 158 of 184, missed measured ordered moments by 0.3 μB on average, and gave an order to 10 of 11 that really have none. Its competing phases and elements may have used any of our builds. Put on one zero, their energies agreed within 0.13 meV per atom in nine of ten, but about one magnetic run in fifty ended in another state."}, "notes": ["The moments are spins alone, and a site's is that within a sphere whose radius is about 0.4 of its atom's shortest bond.", "A label such as O7 counts that element's sites, in the structure's order.", "In our tests on oxides of divalent Mn or Ni, the gap in r²SCAN with a U was mostly too narrow, by up to 1.8 eV."], "caution": "Some of these results are doubtful; see the notes after them.", "values": {"magnetic_order": "antiferromagnetic", "kind_of_order_is_decided_in_this_method": true, "net_moment_μB_per_formula_unit": 0.0, "site_moments_μB": {"Mn": [4.24, -4.24], "O7": [0.03, -0.03]}, "list_of_orders": [{"order": "spins opposed in none of the Mn–Mn pairs at 3.34 Å, all at 4.93 Å and all at 5.50 Å", "energy_meV_per_magnetic_atom": -1.2}, {"order": "the ground state's order (spins opposed in none of the Mn–Mn pairs at 3.34 Å, none at 4.93 Å and all at 5.50 Å)", "energy_meV_per_magnetic_atom": -1.1}, {"order": "spins opposed in none of the Mn–Mn pairs at 3.34 Å, none at 4.93 Å and half at 5.50 Å", "energy_meV_per_magnetic_atom": -0.7}, {"order": "spins opposed in none of the Mn–Mn pairs at 3.34 Å, all at 4.93 Å and half at 5.50 Å", "energy_meV_per_magnetic_atom": -0.6}, {"order": "parallel spins", "energy_meV_per_magnetic_atom": 0}, {"order": "spins opposed in all of the Mn–Mn pairs at 3.34 Å, none at 4.93 Å and none at 5.50 Å", "energy_meV_per_magnetic_atom": 0.4}]}, "structure": {"cell": {"a": 7.043, "b": 8.491, "c": 9.107, "beta": 112.9}, "sites": [["Mg", "4e", 0.1967, 0.0607, 0.3173], ["Mn", "4e", 0.2638, 0.0685, 0.8952], ["P", "4e", 0.0301, 0.72, 0.9663], ["P", "4e", 0.4352, 0.7355, 0.2533], ["O", "4e", 0.0114, 0.0889, 0.656], ["O", "4e", 0.0404, 0.6183, 0.3961], ["O", "4e", 0.1226, 0.2231, 0.4523], ["O", "4e", 0.25, 0.6719, 0.0953], ["O", "4e", 0.3811, 0.2377, 0.296], ["O", "4e", 0.3765, 0.6064, 0.7956], ["O", "4e", 0.4651, 0.6096, 0.3801]], "relaxed_in": "r²SCAN+U (U = 1.7 eV on Mn)", "starting_structure": "a calculated one from the Materials Project"}, "ground_state": {"method": "r²SCAN+U", "program": "dft", "energy_above_hull_meV_per_atom": 5}, "notes_on_the_results": {"notes": ["By their coarse meshes of k-points, the list's energies can be several meV off.", "The crystal lies 5 meV per atom above another structure of this formula, one from the Materials Project in space group C2.", "Spins are parallel out to 4.93 Å, and opposed in all of the Mn–Mn pairs at 5.50 Å and in all at 5.58 Å. The spins form (001) layers 1.8 to 2.4 Å apart, two up and two down.", "This is the lowest state found from 13 collinear starts. The list's distances and energies, per Mn, are from rougher runs with fewer k-points, on the structure relaxed from parallel spins. With the full k-points, and relaxed only where that promised a gain, this state lies 1.1 meV per Mn below parallel spins. Relaxing this order promised next to no gain, so its structure is the one to which the parallel start relaxed. The order that is lowest in the list has no final run to set against this one, so the pattern of the opposed spins is in doubt. The list leaves out further states, from −0.1 up."]}}